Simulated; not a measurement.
{"material": "amorphous SiO₂/largely crystalline HfO₂ with an oxide layer of 75% P and 25% Ta", "family": "dipole layers between amorphous silica and largely crystalline hafnia", "design": {"dopant": "Ta", "codopant": "P", "share": 75}, "added_cations_1e14_per_cm2": {"P": 5.44, "Ta": 1.81}, "method": "Learned potentials made this structure. NEP89 quenched the two films, and PET-MAD relaxed them, and then, with every mass set to 25 u, melted the middle of the stack at 5000 K, held it at 3200 K for 4.5 ps, cooled it to 1400 K in 9 ps and then to 100 K, and relaxed it. r²SCAN at 500 eV (PAW, Γ point, dipole correction) then relaxed it for up to 12 steps, towards 0.12 eV/Å. Atoms tagged 0 stayed where the potentials put them, and those tagged 2 moved as one body. The undoped stacks' and crystalline oxides' values were calculated beforehand in the DFT code, with the same PAW files. A threshold shift is the vacuum step of a blank, which is the same stack with a layer of HfO₂, less this stack's. In trials with P alone, no chain of bonds joined the silica to the hafnia in 3 of 16 cells. The shift of such a cell is that of two separate faces with the oxide between them, and not of a bonded gate stack.", "check_against_measurements": "This method missed its check: for six elements, differences between mean shifts were 0.32 V off, where 0.25 was allowed and predicting no change gives 0.44. That supports a large change's direction, and not its size. The other quantities are unchecked.", "limits": "There is no silicon channel, gate metal or fixed charge, and the layer was put at the interface by hand. The potentials have no explicit long-range electrostatics. PET-MAD's energies favour large dipoles more than r²SCAN's do, so it probably exaggerates differences between layers. The slab's free faces can set its gap. The melt's height is fixed by an assumed volume for each oxide, which the added thickness mostly repeats.", "note": "This is one small glass. Its step scatters from glass to glass by 0.6 to 1.2 V, depending on the layer, so only the mean of many is a prediction. A state's shares are as the DFT code divides it among the atoms, and another division would give other shares.", "zero_of_the_shifts": "The blank only adds HfO₂ to HfO₂, which should shift nothing, yet its vacuum step lies 0.26 ± 0.05 V from that of the stack with no layer, for an unknown cause. So the zero of these shifts is unsure by about that much, and those from the blank were mostly more negative than the measured ones.", "r2SCAN": {"vacuum_step_hafnia_less_silica_eV": -0.66, "slab_gap_eV": 3.787, "highest_filled_state_shares": {"O": 0.94, "Si": 0.0, "Hf": 0.06, "P": 0.0, "Ta": 0.0}, "lowest_empty_state_shares": {"O": 0.35, "Si": 0.01, "Hf": 0.22, "P": 0.01, "Ta": 0.42}, "threshold_shift_V": -0.347, "largest_force_left_eV_per_angstrom": 0.116, "dopants": {"P": {"effective_coordination_number": 3.92, "oxygen_bond_angstrom": 1.536, "share_of_its_oxygens_on_Si": 0.13, "share_of_its_oxygens_on_Hf": 0.78}, "Ta": {"effective_coordination_number": 4.57, "oxygen_bond_angstrom": 1.912, "share_of_its_oxygens_on_Si": 0.0, "share_of_its_oxygens_on_Hf": 0.9}}, "Si_O_Si_bridges": 45, "oxygens_on_one_Si": 6, "O_O_bonds": 0}, "structure_from_the_learned_potentials": {"cell_angstrom": [10.5, 10.5, 30.0], "elements": "O Si O Si O O O O O O Si O Si O O O O Si O Si O O O Si O O Si O O O O Si Si Si O O Si O Si O O O O O O O Si Si Si O Si O Si Si O Si O O O O Si O Si Si O O O O O O Si O O Hf O O Hf Hf Hf Hf O Hf O O Hf O Hf Hf Hf Hf O Hf O O O Hf O O Hf Hf O O O O O O O O O O O Hf Hf O O O O O Hf O Hf Hf O Hf Hf O O O Hf O O O O O O O Hf O O O O O O O O O O P O O O O O O Ta O P O O Ta O P O P O O P P O O O O", "tags": "0111001110100100101001000110011000001110001100011101000001111011111110112112122221121222211112211221122221221212112122212112111222211211111212111111111111111111111111111111", "positions_angstrom": [[3.092, 1.121, 7.504], [0.612, 8.696, 11.372], [5.237, 5.966, 9.705], [6.202, 8.419, 10.801], [2.183, 6.984, 5.712], [3.866, 6.94, 7.753], [1.713, 2.45, 9.257], [10.356, 8.343, 9.932], [3.896, 0.294, 11.54], [9.058, 6.115, 8.422], [3.298, 9.585, 10.619], [5.565, 9.463, 7.345], [1.804, 0.98, 8.469], [0.144, 5.963, 10.495], [3.583, 2.873, 5.69], [0.832, 9.074, 6.351], [9.728, 3.668, 10.066], [8.568, 6.41, 6.911], [2.334, 10.29, 9.463], [7.041, 9.083, 7.907], [3.903, 4.361, 7.987], [0.075, 7.742, 12.542], [1.005, 6.893, 8.024], [4.42, 4.039, 6.472], [9.868, 6.897, 6.022], [6.808, 6.938, 11.229], [8.321, 1.795, 12.047], [9.535, 0.22, 5.343], [8.294, 2.97, 7.972], [2.094, 1.67, 12.728], [4.638, 8.671, 10.349], [8.001, 0.454, 5.876], [0.483, 0.132, 6.078], [3.167, 1.306, 5.899], [6.786, 10.088, 5.138], [8.024, 4.979, 6.289], [5.876, 3.473, 13.139], [9.477, 4.73, 12.584], [10.373, 4.57, 11.25], [7.524, 7.674, 7.153], [7.779, 2.079, 5.697], [0.487, 0.898, 7.524], [7.067, 8.925, 9.514], [1.322, 3.905, 11.469], [7.997, 10.326, 7.405], [5.934, 3.531, 6.679], [3.774, 6.914, 6.109], [8.275, 3.278, 9.561], [3.58, 1.779, 12.083], [2.236, 8.548, 11.264], [7.532, 3.424, 6.621], [5.722, 4.644, 12.035], [3.947, 5.738, 8.86], [5.308, 9.598, 5.748], [4.627, 8.132, 5.397], [0.841, 7.464, 6.5], [4.285, 0.281, 5.331], [7.877, 1.989, 10.503], [6.407, 9.182, 12.207], [0.389, 10.273, 11.81], [0.598, 1.065, 12.753], [4.343, 5.45, 5.645], [10.356, 6.848, 9.207], [6.309, 5.469, 10.772], [7.282, 4.49, 9.962], [6.176, 4.276, 14.558], [3.636, 2.881, 10.898], [2.735, 5.185, 9.831], [9.892, 2.087, 12.358], [1.712, 0.873, 5.266], [2.349, 3.623, 10.235], [7.415, 2.853, 12.961], [3.738, 3.12, 22.856], [10.145, 7.784, 14.424], [2.316, 6.485, 19.039], [8.938, 8.367, 24.81], [9.759, 9.664, 20.956], [10.235, 3.116, 24.438], [2.324, 8.368, 23.337], [4.987, 3.116, 24.44], [6.458, 10.116, 23.048], [4.876, 4.657, 16.23], [5.72, 6.254, 17.297], [8.987, 6.615, 22.852], [6.862, 10.024, 19.574], [8.938, 1.369, 24.81], [10.235, 6.615, 24.438], [10.236, 10.115, 24.439], [7.572, 1.366, 23.334], [0.006, 10.102, 18.037], [0.746, 8.112, 17.944], [1.068, 4.667, 19.406], [2.754, 8.341, 21.261], [8.987, 10.115, 22.853], [3.689, 8.369, 24.813], [8.425, 4.599, 14.266], [6.483, 10.346, 14.435], [3.688, 4.873, 24.814], [2.322, 4.869, 23.338], [3.686, 6.51, 20.772], [8.92, 6.302, 14.913], [0.879, 4.866, 24.86], [3.688, 1.369, 24.813], [8.938, 4.868, 24.811], [1.21, 6.618, 23.049], [2.841, 3.477, 18.928], [8.989, 3.116, 22.852], [6.132, 8.365, 24.858], [3.039, 8.873, 18.71], [6.46, 3.116, 23.049], [9.6, 1.25, 17.477], [4.986, 10.115, 24.439], [8.926, 3.186, 20.746], [3.328, 0.892, 18.601], [6.131, 1.366, 24.861], [4.863, 4.94, 21.017], [1.209, 3.116, 23.051], [1.21, 10.118, 23.05], [7.573, 4.866, 23.335], [5.142, 10.16, 20.393], [2.322, 1.367, 23.338], [8.732, 6.583, 20.728], [7.771, 8.554, 21.134], [7.572, 8.367, 23.335], [3.183, 10.19, 20.391], [2.375, 4.834, 21.133], [0.024, 2.882, 19.495], [3.738, 10.117, 22.854], [4.986, 6.615, 24.438], [6.459, 6.616, 23.048], [3.738, 6.619, 22.854], [7.759, 4.791, 21.26], [2.777, 1.499, 21.238], [0.88, 8.366, 24.862], [6.485, 8.592, 18.179], [10.14, 5.092, 20.689], [3.921, 3.264, 20.743], [2.848, 7.516, 16.727], [10.322, 4.929, 17.889], [0.88, 1.365, 24.862], [3.987, 2.789, 16.228], [6.131, 4.865, 24.86], [5.161, 7.118, 19.579], [7.567, 6.524, 19.025], [1.288, 6.444, 15.086], [0.353, 0.862, 14.381], [6.078, 3.501, 17.445], [6.243, 7.096, 18.49], [4.72, 2.361, 13.117], [0.84, 10.359, 19.846], [10.299, 7.848, 20.823], [8.02, 3.174, 18.83], [1.648, 0.286, 16.513], [2.826, 5.063, 16.719], [2.758, 2.188, 17.458], [8.132, 1.287, 21.059], [2.202, 7.778, 18.155], [1.077, 2.834, 16.878], [5.67, 2.716, 19.801], [9.787, 3.125, 17.413], [3.902, 6.096, 14.909], [7.304, 9.736, 13.396], [10.17, 9.45, 15.9], [0.905, 10.211, 15.287], [8.989, 3.472, 15.729], [8.914, 9.697, 19.12], [6.564, 2.607, 18.568], [2.626, 6.254, 15.753], [1.537, 9.162, 14.418], [6.72, 1.115, 18.269], [8.123, 0.3, 12.534], [8.385, 8.732, 13.806]]}, "structure_after_r2SCAN": {"cell_angstrom": [10.5, 10.5, 30.0], "elements": "O Si O Si O O O O O O Si O Si O O O O Si O Si O O O Si O O Si O O O O Si Si Si O O Si O Si O O O O O O O Si Si Si O Si O Si Si O Si O O O O Si O Si Si O O O O O O Si O O Hf O O Hf Hf Hf Hf O Hf O O Hf O Hf Hf Hf Hf O Hf O O O Hf O O Hf Hf O O O O O O O O O O O Hf Hf O O O O O Hf O Hf Hf O Hf Hf O O O Hf O O O O O O O Hf O O O O O O O O O O P O O O O O O Ta O P O O Ta O P O P O O P P O O O O", "tags": "0111001110100100101001000110011000001110001100011101000001111011111110112112122221121222211112211221122221221212112122212112111222211211111212111111111111111111111111111111", "positions_angstrom": [[3.092, 1.121, 7.504], [0.562, 8.651, 11.324], [5.292, 5.918, 9.625], [6.142, 8.385, 10.78], [2.183, 6.984, 5.712], [3.866, 6.94, 7.753], [1.701, 2.447, 9.249], [10.308, 8.32, 9.885], [3.848, 0.222, 11.488], [9.058, 6.115, 8.422], [3.249, 9.515, 10.571], [5.565, 9.463, 7.345], [1.804, 0.98, 8.469], [0.159, 5.925, 10.466], [3.583, 2.873, 5.69], [0.832, 9.074, 6.351], [9.759, 3.622, 10.043], [8.568, 6.41, 6.911], [2.304, 10.252, 9.424], [7.041, 9.083, 7.907], [3.903, 4.361, 7.987], [-0.019, 7.689, 12.46], [1.005, 6.893, 8.024], [4.42, 4.039, 6.472], [9.868, 6.897, 6.022], [6.759, 6.916, 11.232], [8.287, 1.708, 11.968], [9.535, 0.22, 5.343], [8.294, 2.97, 7.972], [2.042, 1.616, 12.657], [4.582, 8.595, 10.292], [8.001, 0.454, 5.876], [0.483, 0.132, 6.078], [3.167, 1.306, 5.899], [6.786, 10.088, 5.138], [8.024, 4.979, 6.289], [5.822, 3.373, 13.044], [9.423, 4.691, 12.534], [10.369, 4.54, 11.236], [7.524, 7.674, 7.153], [7.779, 2.079, 5.697], [0.487, 0.898, 7.524], [7.032, 8.912, 9.513], [1.325, 3.89, 11.474], [7.997, 10.326, 7.405], [5.934, 3.531, 6.679], [3.774, 6.914, 6.109], [8.296, 3.259, 9.556], [3.53, 1.705, 12.022], [2.183, 8.478, 11.208], [7.532, 3.424, 6.621], [5.686, 4.563, 11.956], [3.947, 5.738, 8.86], [5.308, 9.598, 5.748], [4.627, 8.132, 5.397], [0.841, 7.464, 6.5], [4.285, 0.281, 5.331], [7.863, 1.943, 10.425], [6.275, 9.177, 12.178], [0.359, 10.23, 11.724], [0.549, 1.01, 12.677], [4.343, 5.45, 5.645], [10.35, 6.825, 9.196], [6.315, 5.439, 10.746], [7.346, 4.492, 9.982], [6.07, 4.16, 14.467], [3.623, 2.824, 10.855], [2.761, 5.178, 9.852], [9.847, 2.037, 12.293], [1.712, 0.873, 5.266], [2.345, 3.614, 10.234], [7.35, 2.751, 12.859], [3.424, 2.924, 22.694], [10.007, 7.666, 14.332], [2.018, 6.29, 18.849], [8.625, 8.171, 24.648], [9.409, 9.548, 20.785], [9.922, 2.919, 24.276], [2.01, 8.172, 23.176], [4.674, 2.92, 24.278], [6.145, 9.92, 22.886], [4.633, 4.38, 16.063], [5.469, 5.942, 17.123], [8.674, 6.419, 22.69], [6.517, 9.68, 19.354], [8.625, 1.172, 24.648], [9.922, 6.419, 24.276], [9.923, 9.919, 24.277], [7.259, 1.17, 23.173], [-0.306, 9.888, 17.877], [0.497, 7.912, 17.678], [0.801, 4.459, 19.227], [2.444, 8.129, 21.093], [8.674, 9.919, 22.691], [3.376, 8.173, 24.652], [8.29, 4.526, 14.179], [6.526, 10.411, 14.363], [3.375, 4.676, 24.652], [2.009, 4.673, 23.177], [3.379, 6.298, 20.61], [8.777, 6.208, 14.867], [0.566, 4.67, 24.698], [3.375, 1.173, 24.651], [8.625, 4.671, 24.649], [0.897, 6.422, 22.887], [2.577, 3.276, 18.754], [8.676, 2.92, 22.69], [5.818, 8.169, 24.696], [2.748, 8.684, 18.544], [6.147, 2.919, 22.888], [9.329, 1.042, 17.289], [4.673, 9.919, 24.277], [8.644, 3.005, 20.59], [3.108, 0.714, 18.488], [5.818, 1.17, 24.699], [4.55, 4.727, 20.865], [0.896, 2.92, 22.889], [0.896, 9.922, 22.888], [7.26, 4.67, 23.173], [4.833, 9.884, 20.223], [2.009, 1.171, 23.177], [8.454, 6.393, 20.574], [7.422, 8.386, 20.934], [7.259, 8.17, 23.173], [2.878, 9.98, 20.244], [2.069, 4.638, 20.961], [-0.252, 2.686, 19.345], [3.424, 9.921, 22.693], [4.673, 6.419, 24.276], [6.146, 6.419, 22.886], [3.425, 6.423, 22.692], [7.473, 4.602, 21.1], [2.472, 1.297, 21.077], [0.567, 8.17, 24.7], [6.165, 8.298, 17.925], [9.854, 4.93, 20.486], [3.632, 3.045, 20.578], [2.667, 7.293, 16.57], [10.026, 4.735, 17.737], [0.567, 1.169, 24.7], [3.708, 2.538, 16.031], [5.818, 4.669, 24.698], [4.855, 6.862, 19.373], [7.281, 6.293, 18.861], [1.12, 6.281, 14.896], [0.284, 0.767, 14.287], [5.778, 3.204, 17.295], [5.95, 6.813, 18.302], [4.667, 2.267, 13.06], [0.52, 10.184, 19.665], [9.957, 7.728, 20.698], [7.736, 2.935, 18.674], [1.472, 0.134, 16.428], [2.595, 4.844, 16.522], [2.502, 1.945, 17.294], [7.929, 1.088, 20.914], [1.946, 7.579, 17.956], [0.815, 2.649, 16.77], [5.408, 2.487, 19.677], [9.521, 2.92, 17.286], [3.712, 5.877, 14.724], [7.252, 9.706, 13.316], [9.99, 9.35, 15.712], [0.772, 10.083, 15.174], [8.79, 3.323, 15.575], [8.597, 9.478, 18.909], [6.285, 2.344, 18.437], [2.449, 6.052, 15.571], [1.436, 9.04, 14.335], [6.434, 0.854, 18.149], [8.106, 0.19, 12.386], [8.258, 8.622, 13.689]]}, "run_times": ["melt and quench of 2 cells with the learned potential PET-MAD, 64 runs (172 atoms): 2,113 to 5,304 s each on 4 vCPUs (AMD EPYC, Intel Xeon).", "r²SCAN relaxation, 128 runs (172 atoms): 117 to 1,075 s each on 16 vCPUs (AMD EPYC, Intel Xeon).", "HSE06 single point, 4 runs (172 atoms): 440 to 732 s each on 16 vCPUs (AMD EPYC, Intel Xeon)."]}